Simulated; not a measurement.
{"defect": "a dangling bond on Si, backed by two Si and one O", "passivant": "P in place of the Si", "place": "0.7 Å into the Si from interface 1, the upper (001) face of Si under HfSiO₄", "stack": "HfSiO₄ on Si(001)", "series": ["one dangling bond's passivants (at H108, a dangling bond on Si, backed by two Si and one O) in a stack of HfSiO₄ on Si(001), by the passivant", "P in place of the Si on the dangling bonds in a stack of HfSiO₄ on Si(001)"], "model": "The clean cell has 234 atoms and is 10.9 × 10.9 Å in the plane. It repeats 17 Å of Si and 16 Å of amorphous HfSiO₄, with no vacuum. The cell is a periodic stack of 17 Å of Si(001), at its own r²SCAN lattice in the plane, and 16 Å of amorphous HfSiO₄, of about 5.5 g/cm³. The channel's two faces have 24 Si–O and 4 Si–H bonds, and 2 Si–Si between their own atoms. The film has just enough oxygen to close every shell. The learned potentials NEP89 and PET-MAD melted the film and cooled it over about 160 ps, with restraints that kept the faces' chosen bonds, the layers and a small dipole, and kept it from crystallising. It was chosen from several such quenches for a clean gap and a weak field in the channel, in r²SCAN. r²SCAN made and undid 24 defects in it, to let it settle, and relaxed its atoms and its period. A real interface has many local structures, and this is only one model.", "method": "Plane-wave PAW DFT in our DFT code, with waves that fade out about a cutoff of 510 eV and end at 561, the one k-point (¼, ¼, ¼) and 0.01 eV of Gaussian smearing. The meta-GGA r²SCAN and the screened hybrid HSE06 each relaxed all the atoms, at a fixed lattice. The learned potential PET-MAD, which knows no charge, relaxed 11 starts of the bare defect and 15 with the passivant, and proposed their forms. Rough neutral single points, and then the relaxed states' orbitals, suggested which charges could be stable with the Fermi level between about -1.6 and 2.7 eV on HSE06's scale below. No charge past ±4 was tried, nor past ±2 in a cell that differs from the clean one only by an O atom or an added H. r²SCAN relaxed the likeliest forms, and any that were built by rule, with the charge +1, 0 or −1 when bare and 0, −1 or −2 with the passivant. HSE06 relaxed the lowest of them, and further starts. Each charge's lowest state was then solved again with a free spin and a search for lower electronic states. A charge counts only if it stays at the defect, and its periodic images are removed by this study's own solution of Komsa and Pasquarello's model for layered dielectrics. The single points are only of the charges that HSE06 holds. So small a cell can't show a shallow level. A layer's band edges are calculated apart, in the same functional on a k-mesh, and lined up by the potential at its inner atoms. They are the bulk material's, and lack a thin layer's confinement, though a monolayer's are those of the lone sheet. A crystal's have r²SCAN's shift from spin–orbit coupling, which nothing else has, and a glass's lie in the tails of its bands. No energy has vibrations or temperature.", "known_errors": "Against 10 measured activation energies of H₂'s reaction with dangling bonds and of the H's loss, with zero-point terms, HSE06 was 0.35 eV off on average (16% of their size). That missed our marks, but beat predicting no change between like cases. The others' mean misses were: HISS 0.36 eV (17%), r²SCAN 0.39 eV (18%). At the Si and Ge of a channel, its barriers counted from H₂ in the gas were on average 0.33 eV too low (21%), and its energies to free an H atom 0.48 eV too high (18%). Some of the measured barriers count from H₂ dissolved in the oxide, which could move that first error by 0.1 eV (6%) either way. Those are all in Si, SiGe, SiC or SiO₂, and no other material's, passivant's or step's energy was checked. r²SCAN's anharmonic X–H stretches were on average 2.6% from 12 measured ones, some of them on free surfaces. That failed our check, as it did no better between like cases than predicting no change. Against 10 measured levels of dangling bonds at Si and SiC under SiO₂, HSE06 was 0.58 eV off on average (28% of the gap). That failed our check, as it did no better between like cases than predicting no change. On Si its +1/0 levels were on average 0.31 eV too low (28%), and its 0/−1 levels 0.13 eV too high (12%). On SiC those of a C adatom over a second-layer C, which may not be the measured centre, were 2.01 eV too high (62%). Against 46 measured levels of main-group defects in bulk crystals, placed in the middle of such stacks' channels, HSE06 gave a value for 43, and was 0.13 eV off on average (7% of the gap). That missed our marks, but beat predicting no change between like cases. Against 24 measured levels of transition metals placed likewise, HSE06 was 0.18 eV off on average (13% of the gap). That passed our check. Against 9 measured levels in insulators, which are less surely assigned, HSE06 gave a value for 7, and was 0.54 eV off on average (8% of the insulator's calculated gap), mostly too low. That missed our marks, but beat predicting no change between like cases. Against 36 measured valence offsets at insulators, HSE06 was 0.73 eV off on average (36% of their size), mostly too low. That missed our marks, but beat predicting no change between like cases. HSE06's isotropic hyperfine couplings were a median of 22% from 9 measured ones. That missed our marks, but beat predicting no change between like cases. A 4×4 k-mesh moved r²SCAN's formation energies of seven defects by up to 0.03 eV (about 1%) in a stack on Si that is 12 Å wide, and a Si vacancy's by 0.18 eV (about 5%) in one of 11 Å. The search for forms had one round unless the method says two, and it can miss a lower one, above all in a glass. After one round, a harder search put some charge over 0.1 eV lower in r²SCAN in 18 of 70 random defects, by 0.55 eV on average (19% of those formation energies) and up to 1.3. After two, a third round did so in 8 of 50 others, by 0.47 eV on average (23% of those formation energies) and up to 1.0. A state with fewer than two unpaired electrons had our DFT code's light search for lower electronic states, and its standard one lowered none of 180 such states. In 139 defects, VASP's r²SCAN levels on the same structures differed by 0.02 eV on average (0.8% of the first layer's HSE06 gap). In 73 cases drawn at random, a wider search from another seed found a passivated form over 0.1 eV lower in r²SCAN for 21, by up to 3.44 eV (74% of its binding energy). In 69 cases, VASP's r²SCAN binding energy on the same structures differed by 0.03 eV on average (0.5%).", "notes": ["With the passivant: At a level outside the gap of Si, one of the two charges would in time give its carrier to those bands. It stays at the defect here, since this thin cell's gap is wider or its own atoms hold it."], "conventions": "Edges, levels and orbitals count from each functional's own valence edge of Si, where that layer comes nearest to the bare defect. A built-in field makes that edge vary with depth, which moves any energy that changes the charge. A binding energy is what it takes to remove the passivant, and a reaction energy is negative where passivation gives energy off. A solid element has its r²SCAN structure, a dense k-mesh, and no spin unless it's Cr, Mn, Fe, Co or Ni. An energy at an edge or at mid-gap has the Fermi level there in Si, and each defect in its lowest held charge. Atoms keep their numbers in the clean stack, added ones follow those, and z runs across the layers. Each near atom is at its periodic image nearest the defect, so a bond may cross the cell's edge. An IAO charge is an atom's charge in our DFT code's intrinsic atomic orbitals.", "band_edges_eV": {"HSE06": {"Si": {"valence": 0.0, "conduction": 1.13}, "amorphous HfSiO₄": {"valence": -2.76, "conduction": 3.14}}, "HISS": {"Si": {"valence": 0.0, "conduction": 1.41}, "amorphous HfSiO₄": {"valence": -3.17, "conduction": 3.57}}, "TASK": {"Si": {"valence": 0.0, "conduction": 1.0}, "amorphous HfSiO₄": {"valence": -2.51, "conduction": 3.2}}, "r²SCAN": {"Si": {"valence": 0.0, "conduction": 0.76}, "amorphous HfSiO₄": {"valence": -2.22, "conduction": 2.53}}, "G₀W₀ from HSE06, in the bulk crystal, on HSE06's scale, with no like correction to the defect's levels": {"known_error": "G₀W₀'s edges aren't shown to be better than the hybrids'. It has no vertex terms or vibrations, its gap of Si is 1.41 eV, or 26% over the 1.12 measured at room temperature, and a start from r²SCAN made seven crystals' gaps 6 to 15% narrower.", "Si": {"valence": -0.55, "conduction": 0.86}}}, "reaction_energy_at_mid-gap_eV": {"exchanging atoms with black P and Si": {"HSE06": -0.52, "HISS": -0.52, "r²SCAN": -0.42}}, "effect on the gap of Si": {"bare, it has a deep level in the gap; with the passivant, it is neutral across the gap": ["HSE06", "HISS", "TASK", "r²SCAN"]}, "lowest_held_charges_as_the_Fermi_level_rises_through_that_gap": {"bare": {"HSE06": ["+1", "0", "−1"], "HISS": ["+1", "0", "−1"], "TASK": ["+1", "0", "−1"], "r²SCAN": ["+1", "0"]}, "passivated": {"HSE06": ["0"], "HISS": ["0"], "TASK": ["0"], "r²SCAN": ["0"]}}, "charge_transition_levels_eV": {"bare": {"+1/0": {"HSE06": 0.36, "HISS": 0.49, "TASK": 0.03, "r²SCAN": 0.05}, "0/−1": {"HSE06": 1.06, "HISS": 1.4, "TASK": 0.95, "r²SCAN": 0.8}}, "passivated": {"0/−1, which are never the lowest together in HSE06": {"HSE06": 1.77, "HISS": 2.07, "TASK": 1.23, "r²SCAN": 1.33}, "0/−2": {"HSE06": 1.47, "HISS": 1.82, "TASK": 1.05, "r²SCAN": 1.12}, "−1/−2, which are never the lowest together in HSE06": {"HSE06": 1.17, "HISS": 1.56, "TASK": 0.88, "r²SCAN": 0.91}}}, "agreement_of_the_functionals": {"all_give_the_reaction_with_the_elements_one_sign": true}, "bare_at_mid-gap_in_HSE06": [{"charge": "0", "net_spin_moment_mu_B": 1, "atoms": [{"atom": "Si97", "bonds_angstrom": {"O107": 1.67, "Si94": 2.32, "Si91": 2.323}, "bond_angles_degrees": [106.6, 108.0, 113.8], "iao_charge": 0.49, "iao_charge_in_the_clean_stack": 0.65}], "largest_move_of_a_host_atom_angstrom": {"within 5 Å": 0.06, "beyond": 0.03}, "hirshfeld_spins": {"Si97": 0.56}, "hyperfine_couplings_MHz": [{"atom": "Si97", "isotope": "Si-29", "isotropic": -412.3, "principal_values": [-547.6, -346.2, -343.2]}, {"atom": "Si91", "isotope": "Si-29", "isotropic": -26.6, "principal_values": [-41.0, -20.4, -18.3]}, {"atom": "Si82", "isotope": "Si-29", "isotropic": -30.6, "principal_values": [-39.1, -27.1, -25.5]}, {"atom": "Si81", "isotope": "Si-29", "isotropic": -28.3, "principal_values": [-36.9, -24.6, -23.5]}], "localised_orbitals": [{"eV": -0.12, "spin": "up", "filling": 1.0, "share_on_the_near_atoms": 0.64, "largest_shares": {"Si97": 0.31, "Si91": 0.07, "Si94": 0.06}}, {"eV": 1.51, "spin": "down", "filling": 0.0, "share_on_the_near_atoms": 0.45, "largest_shares": {"Si97": 0.21, "Si91": 0.04, "Si94": 0.04, "Si82": 0.03}}], "included_correction_for_periodic_images_eV": 0.0}], "passivated_in_HSE06": [{"charge": "0", "net_spin_moment_mu_B": 0, "atoms": [{"atom": "P235", "bonds_angstrom": {"O107": 1.663, "Si91": 2.277, "Si94": 2.284}, "bond_angles_degrees": [101.1, 102.7, 108.0], "iao_charge": 0.3}], "new_bonds_angstrom": {"Si91–P235": 2.28, "Si94–P235": 2.28, "O107–P235": 1.66}, "largest_move_of_a_host_atom_angstrom": {"within 5 Å": 0.12, "beyond": 0.03}, "included_correction_for_periodic_images_eV": 0.0, "near_atoms_angstrom": {"P235": [0.0, 0.0, 0.0], "O107": [1.08, 1.12, 0.58], "Si91": [1.31, -1.33, -1.31], "Si94": [-1.28, 1.3, -1.38], "O223": [-0.11, 0.36, 3.13], "Si98": [2.19, 2.32, 0.14], "O113": [-2.48, 1.96, 1.41], "Si102": [-2.29, 2.85, 0.09], "Si86": [-2.81, -0.12, -2.46], "Si83": [-0.12, -2.79, -2.52], "Si100": [2.91, -2.41, 0.11], "Si82": [2.66, -0.04, -2.71], "Si81": [-0.01, 2.65, -2.77], "O111": [2.26, -2.75, 1.57], "Si138": [-0.03, -1.13, 3.8], "O170": [-0.77, -2.42, 3.07], "Hf214": [-1.85, 1.63, 3.26]}}, {"charge": "−1", "net_spin_moment_mu_B": 1, "atoms": [{"atom": "P235", "bonds_angstrom": {"Si91": 2.239, "Si94": 2.255}, "bond_angles_degrees": [107.2], "iao_charge": -0.14}], "new_bonds_angstrom": {"Si91–P235": 2.24, "Si94–P235": 2.25, "O107–Hf172": 2.13}, "largest_move_of_a_host_atom_angstrom": {"within 5 Å": 0.56, "beyond": 0.43}, "hirshfeld_spins": {"P235": 0.61}, "hyperfine_couplings_MHz": [{"atom": "P235", "isotope": "P-31", "isotropic": 172.1, "principal_values": [-80.8, -74.4, 671.4]}, {"atom": "O107", "isotope": "O-17", "isotropic": -69.7, "principal_values": [-88.7, -60.3, -60.0]}, {"atom": "Si83", "isotope": "Si-29", "isotropic": -56.7, "principal_values": [-63.4, -54.5, -52.2]}, {"atom": "Si86", "isotope": "Si-29", "isotropic": -50.6, "principal_values": [-56.6, -48.6, -46.5]}], "localised_orbitals": [{"eV": -0.13, "spin": "up", "filling": 1.0, "share_on_the_near_atoms": 0.65, "largest_shares": {"P235": 0.36, "O107": 0.06}}, {"eV": 1.49, "spin": "down", "filling": 0.0, "share_on_the_near_atoms": 0.49, "largest_shares": {"P235": 0.26}}], "included_correction_for_periodic_images_eV": 0.03}, {"charge": "−2", "net_spin_moment_mu_B": 0, "atoms": [{"atom": "P235", "bonds_angstrom": {"Si91": 2.2, "Si94": 2.222}, "bond_angles_degrees": [107.2], "iao_charge": -0.48}], "new_bonds_angstrom": {"Si91–P235": 2.2, "Si94–P235": 2.22, "O107–Hf172": 2.07}, "largest_move_of_a_host_atom_angstrom": {"within 5 Å": 0.63, "beyond": 0.51}, "localised_orbitals": [{"eV": 0.9, "spin": "both", "filling": 1.0, "share_on_the_near_atoms": 0.75, "largest_shares": {"P235": 0.45}}], "included_correction_for_periodic_images_eV": 0.15}], "run_times": ["r²SCAN relaxation in our DFT code, 8 runs (233 to 234 atoms): 97 to 528 s each on 16 vCPUs (AMD EPYC, Intel Xeon).", "search of the defect's forms with the learned potential PET-MAD, 2 runs (233 atoms): 244 to 334 s each on 16 vCPUs (AMD EPYC, Intel Xeon).", "r²SCAN single point with a search for lower states in our DFT code, 4 runs (233 to 234 atoms): 191 to 465 s each on 16 vCPUs (AMD EPYC).", "r²SCAN rough single points on the proposed forms in our DFT code, 2 runs (233 atoms): 103 to 339 s each on 16 vCPUs (AMD EPYC, Intel Xeon).", "HSE06 relaxation in our DFT code, 4 runs (233 to 234 atoms): 396 to 1,197 s each on 16 vCPUs (AMD EPYC, Intel Xeon).", "HSE06 single point with a search for lower states in our DFT code, 4 runs (233 to 234 atoms): 41 to 46 s each on one H200.", "HISS single point with a search for lower states in our DFT code, 3 runs (233 atoms): 63 to 80 s each on one H200.", "HISS single point with a search for lower states in our DFT code, 4 runs (233 to 234 atoms): 58 to 94 s each on one H100.", "TASK single point with a search for lower states in our DFT code, 4 runs (233 to 234 atoms): 209 to 1,010 s each on 16 vCPUs (AMD EPYC, Intel Xeon).", "r²SCAN relaxation in our DFT code, 5 runs (233 to 234 atoms): 12 to 16 s each on one H100.", "r²SCAN single point with a search for lower states in our DFT code, 3 runs (233 atoms): 15 to 24 s each on one H100.", "HSE06 relaxation in our DFT code, 3 runs (233 atoms): 18 to 32 s each on one H100.", "HSE06 single point with a search for lower states in our DFT code, 3 runs (233 atoms): 45 to 51 s each on one H100.", "TASK single point with a search for lower states in our DFT code, 3 runs (233 atoms): 15 to 17 s each on one H100."]}